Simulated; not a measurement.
{"formula": "Co2Pd2Pt5", "space_group": "P-1", "property": "relaxed structure and formation energy", "method": {"name": "r²SCAN", "program": "dft", "known_error": "On magnetic metals in our tests, it missed measured formation enthalpies by 0.08 eV per atom and volumes by 2% on average. Its competing phases and elements may have used any of our builds. Put on one zero, their energies agreed within 0.13 meV per atom in nine of ten, but about one magnetic run in fifty ended in another state."}, "notes": ["A learned potential took the relaxation's first steps, and DFT finished it. No distortion of lower symmetry was looked for, except any that an order of spins or orbitals brings, so the crystal may be unstable against one.", "The values with spin–orbit coupling rest on a further run, with no atom moved and the spins started along c. All the others leave it out.", "The hull is built from a list of measured and predicted phases of these elements, in the same method. Most of those were relaxed by a learned potential and then loosely by DFT, which in a few left the potential's cell as it was.", "In our tests the cohesive energies of 22 transition metals missed by 0.4 eV per atom on average, and a compound carries its elements' errors in proportion.", "The states at the Fermi level are averaged over about 0.1 eV.", "A label such as Pt1 counts that element's sites, in the structure's order.", "The formation energy is relative to ferromagnetic fcc Co (lower in r²SCAN than its usual form), fcc Pd (ferromagnetic in r²SCAN, unlike the real metal; the moments lower that metal by about 10 meV per Pd atom) and fcc Pt.", "Our list of phases has no other structure of this formula, so none was compared.", "r²SCAN puts the magnetic metals Cr, Fe and Co too low in energy beside many of their compounds, so one that has been made can seem unstable, most of all where that element is among its competing phases. In our tests, the formation energies of CoSb, Co₂P, Zr₂Co, HfCo₂, FeGe, FeSi and Cr₃Si lay about 0.1 to 0.2 eV per atom above measured ones, but those of Pt's alloys with Cr or Fe (CrPt₃, FePt, FePt₃ and Fe₃Pt) lay about as far below.", "r²SCAN can give a metal moments that are too large, or that the real one lacks, and can choose the wrong order."], "values": {"formation_energy_eV_per_atom": -0.07, "energy_above_hull_meV_per_atom": 55, "cohesive_energy_eV_per_atom": 5.19, "band_gap_eV": 0.0, "states_at_fermi_level_per_eV_per_atom": 0.83, "unenhanced_sommerfeld_coefficient_mJ_per_K2_per_mol_of_atoms": 1.95, "density_g_per_cm3": 16.64, "volume_Å3_per_atom": 14.48, "magnetic_order": "ferromagnetic", "kind_of_order_is_decided_in_this_method": true, "net_moment_μB_per_formula_unit": 6.84, "formation_energy_with_spin_orbit_eV_per_atom": -0.061, "band_gap_with_spin_orbit_eV": 0.0, "states_at_fermi_level_with_spin_orbit_per_eV_per_atom": 0.9, "dimensions_of_bonding": 3, "is_polar": false, "nearest_neighbours_Å": {"Co–Co": 2.64, "Co–Pt": 2.66, "Pt–Pt": 2.69, "Pd–Pd": 2.7}, "neighbours": {"Co": "1 Co at 2.64 Å, 9 Pt at 2.66 to 2.77 Å and 2 Pd at 2.75 and 2.77 Å [cuboctahedron]", "Pd": "3 Pd (1 at 2.70 and 2 at 2.76 Å), 7 Pt at 2.73 to 2.79 Å and 2 Co at 2.75 and 2.77 Å [cuboctahedron]", "Pt1": "4 Pt (2 at 2.73 and 2 at 2.78 Å), 6 Pd (4 at 2.73 and 2 at 2.76 Å) and 2 Co at 2.76 Å [cuboctahedron]", "Pt2": "4 Co (1 at 2.66, 1 at 2.68 and 2 at 2.77 Å), 6 Pt at 2.69 to 2.77 Å and 2 Pd at 2.76 and 2.79 Å [cuboctahedron]", "Pt3": "4 Co at 2.66 to 2.77 Å, 6 Pt at 2.69 to 2.78 Å and 2 Pd at 2.75 Å [cuboctahedron]"}, "lowest_mixture_of_other_formulas": [{"formula": "CoPdPt2", "space_group": "P4/mmm", "share_of_atoms": 0.722, "formation_energy_eV_per_atom": -0.133, "structure_is_by_analogy": true}, {"formula": "Co2PdPt9", "space_group": "P4/mmm", "share_of_atoms": 0.167, "formation_energy_eV_per_atom": -0.113, "structure_is_from": "Alexandria"}, {"formula": "CoPd2Pt5", "space_group": "I4/mmm", "share_of_atoms": 0.111, "formation_energy_eV_per_atom": -0.096, "structure_is_by_analogy": true}], "energy_above_that_mixture_meV_per_atom": 55}, "structure": {"cell": {"a": 4.743, "b": 4.743, "c": 7.224, "alpha": 109.45, "beta": 89.59, "gamma": 119.9}, "sites": [["Co", "2i", 0.11, 0.8936, 0.3394], ["Pd", "2i", 0.3292, 0.6653, 0.0013], ["Pt", "1a", 0, 0, 0], ["Pt", "2i", 0.2173, 0.7821, 0.6623], ["Pt", "2i", 0.4541, 0.565, 0.3379]], "relaxed_in": "r²SCAN", "before_relaxation": {"source": "a calculated one from the Alexandria database", "space_group": "P-1", "cell": {"a": 4.77, "b": 4.772, "c": 7.263, "alpha": 109.17, "beta": 90.07, "gamma": 119.82}, "sites": [["Co", "2i", 0.1075, 0.8956, 0.3416], ["Pd", "2i", 0.328, 0.6641, 0.0007], ["Pt", "1a", 0, 0, 0], ["Pt", "2i", 0.2168, 0.7813, 0.6633], ["Pt", "2i", 0.4526, 0.5636, 0.3381]]}}, "run_times": {"relaxation_and_ground_state": ["The learned potential PET-OMat, first guess at the structure, which DFT may not use (9 atoms): 10 s on 4 vCPUs (AMD EPYC).", "r²SCAN single point (9 atoms, 90 k-points, spin-polarised): 40 s on 4 vCPUs (Intel Xeon).", "r²SCAN single point, 26 runs: from 8 s (9 atoms, 360 k-points, light settings) to 4.6 min (36 atoms, 90 k-points, spin-polarised, light settings) on 16 vCPUs, summing to 29 min.", "r²SCAN relaxation, 2 runs (spin-polarised): 54 s (9 atoms, 320 k-points, 6 steps) and 81 s (18 atoms, 160 k-points, 5 steps) on 16 vCPUs (AMD EPYC).", "r²SCAN single point with band energies, 2 runs (9 atoms, 792 k-points, bands at 409 k-points, spin-polarised): 81 to 99 s each on 16 vCPUs (AMD EPYC).", "r²SCAN single point with density of states (9 atoms, 144 k-points, 1,152-point k-mesh for the density of states, spin-polarised): 54 s on 16 vCPUs (Intel Xeon).", "r²SCAN+SOC single point with density of states (9 atoms, 144 k-points, 1,152-point k-mesh for the density of states): 2.1 min on 16 vCPUs (AMD EPYC).", "Together these used 9.9 vCPU-hours."]}}